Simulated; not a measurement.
{"formula": "Ba2AgSb", "space_group": "Fm-3m", "property": "point defect", "of": {"defect": "N on Sb's site"}, "method": {"name": "r²SCAN+rVV10 supercell at one k-point, searched from several starting structures in PBEsol, corrected for its size, and set against HSE06's band edges", "program": "VASP 6.6.1, with our DFT code for the band edges and the permittivity, and pydefect 0.10.1 for the correction"}, "notes": ["Charges from +2 to −2 were calculated, in a supercell of 48 atoms whose images lie 11.7 Å apart. There, at one mean-value k-point, away from Γ, VASP relaxed 16 defect structures with PBEsol, and then, with r²SCAN+rVV10, the best at each charge that the defect held. A relaxation stops, often at its first step in the second functional, once it is predicted to gain under 4 meV more in the first or 8 meV in the second, and that gain is counted. One that runs out of steps may have up to 50 meV left. The size correction (after Kumagai and Oba) uses a static permittivity of 34.", "N₂ is taken as no richer than at 1000 K and 1 bar, and all else is at 0 K."], "caution": "Some of these results are doubtful; see the notes after them.", "values": {"host_band_gap_eV": 0.48, "stable_charges": [0], "transition_levels": [], "formation_energy_with_fermi_level_at_valence_band_top_eV": {"0": 2.18}, "formation_energy_with_fermi_level_in_mid_gap_eV": 2.18, "growth_for_these_energies": {"favours_the_defect": "most", "chemical_potentials_from_elements_at_0_K_eV": {"N": -1.35, "Sb": -2.19}, "in_equilibrium_with": ["the phases into which the crystal would decompose, in its place", "solid Ba₃Sb₂ from our own calculations", "solid Ba₃SbN from the Materials Project"]}}, "structure": {"cell": {"a": 8.259}, "sites": [["Ba", "8c", 0.25, 0.25, 0.25], ["Ag", "4a", 0, 0, 0], ["Sb", "4b", 0.5, 0.5, 0.5]], "relaxed_in": "r²SCAN+rVV10", "starting_structure": "a calculated one from the Alexandria database"}, "ground_state": {"method": "r²SCAN+rVV10", "program": "our DFT code", "energy_above_hull_meV_per_atom": 48, "magnetic_order": "none"}, "notes_on_the_results": {"notes": ["Aligned by the mean electrostatic potential, HSE06's valence-band top lies 0.02 eV below r²SCAN+rVV10's, and its conduction-band bottom 0.09 eV above r²SCAN+rVV10's, whose gap is 0.36 eV with the supercell's settings. These values leave out spin–orbit coupling, which hardly changes the ground state's gap. Unless it is said below, a deep level stays put while those edges move, so its depth changes by that edge's shift.", "The defect is neutral at every Fermi level, with no level in the gap.", "At a charge of 0, it has 1 Ag at 2.17 Å and 4 Ba at 2.69 Å, where Sb had 8 Ba at 3.58 Å and 6 Ag at 4.13 Å (of which 4 Ba are now 5.12 to 5.24 Å away and 5 Ag are now 4.60 to 6.14 Å away), and lies 2.1 Å off the site.", "These energies put the crystal 48 meV per atom above its competing phases of other formulas, so it is taken as level with them, which narrows the chemical potentials' range or fixes them.", "At a charge of 0 it has moved so far that it is really an interstitial beside a vacancy. An electron that might trap itself beside it wasn't sought. Only the nearest neighbours are listed, so longer bonds may be left out.", "The remaining notes are on the crystal's structure and ground state.", "In r²SCAN+rVV10, a gap as narrow as this crystal's is often half the real one, or less."], "on_the_method": {"known_error": "This sort of defect wasn't checked systematically, but donors' levels deeper than 0.1 eV were 0.4 eV from measured ones on average, and anion vacancies' 0.6 eV; formation energies were 0.5 eV off for Schottky and Frenkel pairs, nearly all in halides, and a like calculation of neutral oxygen vacancies was 0.8 eV off."}}, "run_times": {"this_property": ["Our DFT code, r²SCAN single point, 2 runs (4 atoms): 5 s (4×4×4 k-mesh) and 6 s (7×7×7 k-mesh) on 4 vCPUs (AMD EPYC).", "Our DFT code, r²SCAN single point with band energies, 4 runs (4 atoms, 6×6×6 k-mesh): from 5 s (bands at 7 k-points) to 8 s (bands at 49 k-points) on 4 vCPUs (AMD EPYC), summing to 26 s.", "Our DFT code, HSE06 single point with band energies (4 atoms, 5×5×5 k-mesh, bands at 5 k-points): 57 s on 16 vCPUs (AMD EPYC).", "Our DFT code, r²SCAN single point with band energies (4 atoms, 5×5×5 k-mesh, bands at 4 k-points): 5 s on 4 vCPUs (Intel Xeon).", "Our DFT code, r²SCAN DFPT Γ-point phonons, permittivity and Born charges with their ground state (4 atoms, 6×6×6 k-mesh, 9×9×9 k-mesh for the density and further k-points of its own for the field's response): 98 s on 4 vCPUs (Intel Xeon).", "pydefect, finite-size charge corrections, 13 runs: 2 to 4 s each on 4 vCPUs, summing to 37 s.", "Its runs, timed or not, include those on the perfect crystal, and any on an element, but not those behind its hull of competing phases."]}}